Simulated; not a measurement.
{"formula": "Mg2NiRh5B2", "space_group": "P4/mbm", "property": "surface energy and work function", "of": {"face": "(2 1 0)", "terminations": ["Mg, with NiRh (out of NiRh3) at 0.12 Å and Mg at 0.85 Å beneath it as cut", "Mg, with 2 Rh (out of NiRh3) at 0.12 Å and Mg at 0.85 Å beneath it as cut"]}, "method": {"name": "r²SCAN on a slab", "program": "dft", "known_error": "In our r²SCAN tests on four faces of Fe and Ni, work functions were 0.25 to 1.0 eV too low, and Fe's mean surface energy matched measurement; other magnets' are untested."}, "notes": ["The slab was started in the crystal's magnetic order, and no other was tried at the face.", "The surface stress is rough: in our test on one face of a metal, it went from 0.8 to 1.9 N/m with the mesh and the thickness.", "The moments are sizes, for each element's outermost atoms, however deep those lie. Each is within a sphere whose radius is about 0.4 of its atom's shortest bond, so a change in that bond at the face changes the value by that alone.", "The cut isn't flat, but goes round some atoms.", "The cut breaks 23.3 Mg–Rh (2.73 to 2.89 Å), 13.3 Ni–Rh (2.54 Å), 13.3 Rh–Rh (2.73 to 2.96 Å), 6.7 Mg–B (2.58 to 2.85 Å) and 3.3 Rh–B (2.21 Å) bonds per nm², for the two new faces together.", "The slab's two sides differ, so its energy and stress are their means, and any pair of numbers is in the order of the terminations.", "The slab is bare and stoichiometric. A learned potential (PET-OMat) chose its cut and starting positions, from which r²SCAN relaxed it, with its middle held. A reconstruction may have been missed, and no other thickness was tried.", "The remaining notes are on the crystal's structure and ground state.", "r²SCAN can give a metal moments that are too large, or that the real one lacks, and can choose the wrong order."], "structure": {"cell": {"a": 9.284, "c": 2.889}, "sites": [["Mg", "4g", 0.1763, 0.6763, 0], ["Ni", "2a", 0, 0, 0], ["Rh", "2c", 0, 0.5, 0.5], ["Rh", "8j", 0.0708, 0.2142, 0.5], ["B", "4g", 0.3728, 0.8728, 0]], "relaxed_in": "r²SCAN", "starting_structure": "a calculated one from the Materials Cloud three-dimensional crystals database, as copied in the data set Massive Atomic Diversity", "slab": {"atoms": 60, "thickness_A": 12.5, "surface_cell": {"a": 2.89, "b": 20.76, "gamma": 90.0}}}, "values": {"mean_surface_energy_J_per_m2": 2.08, "work_function_eV": [4.26, 4.29], "mean_tensile_surface_stress_averaged_over_directions_N_per_m": 1.5, "outer_atoms_move_out_from_slab_middle_A": [{"Mg": -0.12}, {"Mg": -0.14}], "moment_within_spheres_of_topmost_atoms_μB": [{"Ni": 1.21}, {"Ni": 1.17}], "their_moment_within_spheres_in_the_crystal_μB": [{"Ni": 1.01}, {"Ni": 1.01}]}, "ground_state": {"method": "r²SCAN", "program": "dft", "energy_above_hull_meV_per_atom": 0, "magnetic_order": "ferromagnetic"}, "notes_on_the_results": {"notes": ["Another cut of this face gives 2.08 J/m², as the mean of its two sides."]}, "run_times": {"this_property": ["The learned potential PET-OMat, first guess at the structure, which DFT may not use (20 atoms): 9 s on 4 vCPUs (Intel Xeon).", "The learned potential PET-OMat, screening and relaxations of candidate slabs, 4 runs: from 41 s (at most 96 atoms, 1 face) to 2.5 min (at most 96 atoms, 7 faces) on 16 vCPUs (AMD EPYC), summing to 5.5 min.", "r²SCAN relaxation in a fixed cell, 5 runs (spin-polarised, cell with vacuum, 5 steps): from 1.9 min (40 atoms, 39 k-points) to 8.6 min (60 atoms, 26 k-points) on 16 vCPUs (AMD EPYC), summing to 23 min.", "r²SCAN single point, 8 runs (spin-polarised): from 52 s (20 atoms, 950 k-points) to 7.5 min (60 atoms, 57 k-points, cell with vacuum) on 16 vCPUs (AMD EPYC), summing to 30 min.", "Together these used 16 vCPU-hours.", "These runs were for 5 cuts of its faces together."]}}